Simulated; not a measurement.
{"fragment": "SiH2Cl2", "formula": "SiH2Cl2", "face": "ScSi(010)", "about": "Part of a network of reactions for the thermal atomic layer deposition of ScSi on itself. The slab was cut from the crystal at rev-vdW-DF2's lattice (a = 3.975, b = 9.870, c = 3.658 Å), and is 7.6 Å thick, with its lowest 50% of atoms held and Sc and Si outermost. In rev-vdW-DF2 it had the lowest surface energy of 26 endings of 9 low-index faces that aren't polar, each in its smallest cell, at chemical potentials midway between those of the film's equilibria with its two neighbouring solids. In rev-vdW-DF2's tests of this slab with Cl, CO and an adatom, a finer k-mesh than the energies' moved an energy of adsorption by up to 0.01 eV (0.6%), a wider cell (where the site was the same) by 0.007 eV (0.3%), and more held layers by 0.02 eV (1.1%), where the percentages are of those energies' mean size. Its low work function can bring the program's warning of density in the vacuum, but 7.5 Å more vacuum moved the energies of HN(CH₃)₂, CH₃ and Br by at most 0.001 eV (0.1% of their binding).", "method": "Plane-wave PAW DFT. rev-vdW-DF2 made the structures and vibrations, from starts that learned potentials proposed, and r²SCAN+rVV10, optB88-vdW and RPBE are single points on those structures. optB88-vdW is close kin to rev-vdW-DF2, so their agreement shows little, and RPBE has no dispersion, so it binds large fragments too weakly. A star marks what is adsorbed. Each fragment is alone in its cell on a clean face, where a film that grows is crowded and rough. Energies are electronic, with no zero-point energy unless they say so. The slab is Sc32Si32, with its lowest 32 atoms held, in a cell of 1.16 nm² by 25 Å, with a dipole correction. Its k-mesh is 2×2 shifted for structures and 3×3 for energies, which are extrapolated from a Gaussian smearing of 0.2 eV. Each energy had a search for lower electronic states. rev-vdW-DF2's also tested for a magnet, and the other methods have spin only where it found one. Free molecules and solids were relaxed in rev-vdW-DF2 too, in cells and meshes of their own, and each method has one cutoff for them and the slab. Atoms count as bonded within 1.22 times the sum of their covalent radii plus 0.1 Å, and hollows of different stacking aren't told apart. Wavenumbers are with the slab held still, so by the reduced mass the stretch of a bond to one of its atoms is too low, by up to about half where that atom is much the lighter.", "search": "The learned potential PET-MAD relaxed 112 starts, which were made by bringing the free molecule down onto the face, so a form that lies behind a barrier isn't among them. It then tried 64 changes to the lowest. Another learned potential relaxed 144 more starts. DFT relaxed 6 of the proposed structures.", "known_errors": ["Against 9 binding energies of H, O and small molecules on Ru, Rh and Ir, derived from measurements, the mean absolute error was 0.33 eV (29% of the mean size) in rev-vdW-DF2, 0.49 (43%) in r²SCAN+rVV10, 0.33 (29%) in optB88-vdW and 0.29 (25%) in RPBE. In rev-vdW-DF2, all of them were too strong. RPBE's error is mostly that of NH₃ and two alkanes, which it binds too weakly or not at all. In rev-vdW-DF2, 7 differences between them of over 0.2 eV (0.61 on average) were 25% off, and 100% had the right sign. So rev-vdW-DF2 missed our pass mark (0.2 eV and 25%, with differences under 50% off and 85% right in sign). Trends between faces are barely tested. No measured case had a halogen, a precursor or a large ligand, or was on Mo or a compound.", "A random 75 early fragments were searched again, about three times as hard and from another seed. In rev-vdW-DF2 that found a state over 0.1 eV lower (3% of a mean formation energy) in 6 of them, by at most 0.8 eV. The larger ones among them had had about 50 to 65 starts on PET-MAD, where later ones have 112."], "first_starts_that_became_something_else_on_PET-MAD": {"SiH2* + 2 Cl*": 37, "SiH2Cl* + Cl*": 28}, "adsorption_energy_eV": {"reaction": "SiH2Cl2(g) → SiH2Cl2*", "rev-vdW-DF2": -2.33, "r²SCAN+rVV10": -2.38, "optB88-vdW": -2.46, "RPBE": -1.57, "range": "0.89 eV, 41% of their mean size (0.13 eV without RPBE)", "signs": "agree"}, "formation_energy_eV": {"reaction": "2 HCl(g) + SiH4(g) → SiH2Cl2* + 2 H2(g)", "rev-vdW-DF2": -3.92, "r²SCAN+rVV10": -4.04, "optB88-vdW": -4.11, "RPBE": -2.99, "range": "1.12 eV, 30% of their mean size (0.19 eV without RPBE)", "signs": "agree"}, "desorption": {"about": "Whole, by detailed balance with an ideal gas, assuming that every collision sticks with no barrier, on 15 sites a nm². It may react sooner. The adsorbate's atoms vibrate harmonically on a rigid slab, with imaginary modes and those under 50 cm⁻¹ raised to that, which understates the entropy of what is loosely bound.", "°C": [200, 300, 400], "rev-vdW-DF2_zero_point_change_on_adsorbing_eV": -0.03, "free_energy_of_adsorption_at_10_Pa_eV": {"rev-vdW-DF2": [-1.16, -0.92, -0.69], "r²SCAN+rVV10": [-1.21, -0.97, -0.74], "optB88-vdW": [-1.29, -1.06, -0.82], "RPBE": [-0.39, -0.16, 0.07]}, "log10_rate_constant_per_s": {"rev-vdW-DF2": [-8.4, -4.3, -1.3], "r²SCAN+rVV10": [-8.9, -4.7, -1.7], "optB88-vdW": [-9.8, -5.4, -2.3], "RPBE": [-0.3, 2.5, 4.4], "range": [9.5, 7.9, 6.7], "range_without_RPBE": [1.4, 1.1, 1.0]}}, "in_rev-vdW-DF2": {"bonded": "Cl to 1 Sc (×2); Si to 2 Sc", "bonds_to_the_slab_Å": {"Cl1–Sc(s)": [2.46], "Si2–Sc(s)": [2.96, 2.98], "Cl5–Sc(s)": [2.46]}, "own_bonds_Å": {"Cl1–Si2": 2.49, "Si2–H3": 1.5, "Si2–H4": 1.5, "Si2–Cl5": 2.5}, "bader_charge_e": -1.3, "bader_charges_e": {"Cl1": -0.71, "Si2": 1.42, "H3": -0.65, "H4": -0.65, "Cl5": -0.71}, "work_function_eV": {"clean": 2.93, "with_it": 4.05}, "d_band_centre_of_the_bonded_atoms_when_clean_eV": 1.38, "largest_move_of_a_slab_atom_Å": 0.19, "wavenumbers_cm-1": "19 36 40 124 142 167 190 244 256 371 741 785 863 2082 2113", "poses_and_their_eV_above_it_on_the_structures_mesh": [["Cl to 1 Sc (×2); Si to 2 Sc", 0.0], ["Cl to 1 Sc; Si to 2 Sc and 1 Si; H to 1 Sc (×2)", 0.51], ["Cl to 1 Sc (×2)", 1.6]], "structure_Å": "Cl1 0.00 0.00 2.58; Si2 1.95 -1.55 2.44; H3 1.19 -2.50 3.32; H4 2.72 -0.60 3.31; Cl5 3.91 -3.10 2.58; Sc(s) 0.50 -0.23 0.18; Sc(s) 3.37 -2.85 0.19"}, "doubts": ["Some of these results are doubtful; see the notes after them."], "notes_on_the_results": {"doubts": ["In DFT 3 of its 6 starts didn't stay whole, and the lowest of those became SiH2* + 2 Cl*, so this minimum may be a high and short-lived one, whose energy is no guide to how strongly the face binds it."]}, "run_times": ["a search for a fragment's poses with the learned potential PET-MAD (69 atoms): 749 s on 16 vCPUs (Intel Xeon).", "relaxations with a learned potential, and not DFT (69 atoms): 17 s on one shared H100.", "rev-vdW-DF2 relaxation of a slab, 7 runs (64 to 69 atoms): 55 to 494 s each on 16 vCPUs (AMD EPYC, Intel Xeon, Intel Xeon 6975P-C).", "rev-vdW-DF2 single point on a slab, with a search for lower electronic states, 3 runs (64 to 69 atoms): 26 to 359 s each on 16 vCPUs (AMD EPYC, Intel Xeon).", "r²SCAN+rVV10 single point on a slab, with a search for lower electronic states, 2 runs (64 to 69 atoms): 99 to 126 s each on 16 vCPUs (AMD EPYC).", "optB88-vdW single point on a slab, with a search for lower electronic states, 2 runs (64 to 69 atoms): 34 to 92 s each on 16 vCPUs (AMD EPYC, Intel Xeon).", "RPBE single point on a slab, with a search for lower electronic states, 2 runs (64 to 69 atoms): 31 to 48 s each on 16 vCPUs (AMD EPYC, Intel Xeon).", "rev-vdW-DF2 force constants of an adsorbate by finite differences in the DFT code (69 atoms): 837 s on 16 vCPUs (Intel Xeon)."]}